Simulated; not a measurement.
{"formula": "PbSiO3", "space_group": "P2/c", "property": "relaxed structure and ground state", "method": {"name": "revPBE+D3", "program": "dft", "in_general": "The crystal is relaxed with density functional theory in a plane-wave PAW code, using revPBE+D3, with spin. That is revPBE, a GGA functional, with the D3(BJ) correction for dispersion forces. DFT starts from a learned potential's guess (PET-MAD or PET-OMat) where that lies near the starting structure, and from the starting structure too where the guess goes far. A few collinear magnetic orders are tried wherever a moment survives, and the relaxation keeps the starting symmetry unless such an order lowers it. All this is at 0 K, for perfectly ordered crystals, without zero-point energy, spin–orbit coupling or a Hubbard U.", "caveats": ["Spin–orbit coupling, which is left out, may narrow this gap. In our tests on 186 insulators with lead, pooled over methods from PBE and r²SCAN to hybrids and G₀W₀, it took 0.3 eV off the gap in the median, and up to 1.4."]}, "structure": {"cell": {"a": 11.222, "b": 7.06, "c": 13.014, "beta": 119.37}, "sites": [["Pb", "4g", 0.1293, 0.431, 0.1732], ["Pb", "4g", 0.1949, 0.1974, 0.9027], ["Pb", "4g", 0.4425, 0.1146, 0.3508], ["Si", "4g", 0.1381, 0.0931, 0.6107], ["Si", "4g", 0.2501, 0.3189, 0.465], ["Si", "4g", 0.4641, 0.375, 0.8463], ["O", "2a", 0, 0, 0], ["O", "2f", 0.5, 0.7309, 0.25], ["O", "4g", 0.0952, 0.21, 0.6966], ["O", "4g", 0.1381, 0.4493, 0.3567], ["O", "4g", 0.1844, 0.2669, 0.551], ["O", "4g", 0.2468, 0.0776, 0.1686], ["O", "4g", 0.287, 0.1263, 0.4187], ["O", "4g", 0.3646, 0.4436, 0.2882], ["O", "4g", 0.3865, 0.4515, 0.5449], ["O", "4g", 0.4016, 0.2119, 0.8948]], "relaxed_in": "revPBE+D3", "starting_structure": "a measured one from the Crystallography Open Database", "before_relaxation": {"space_group": "P2/c", "cell": {"a": 11.23, "b": 7.08, "c": 12.951, "beta": 119.57}, "sites": [["Pb", "4g", 0.1292, 0.4333, 0.1739], ["Pb", "4g", 0.199, 0.1959, 0.9001], ["Pb", "4g", 0.4373, 0.1143, 0.3469], ["Si", "4g", 0.1378, 0.093, 0.6086], ["Si", "4g", 0.2494, 0.3176, 0.4616], ["Si", "4g", 0.4641, 0.3746, 0.8461], ["O", "2a", 0, 0, 0], ["O", "2f", 0.5, 0.7249, 0.25], ["O", "4g", 0.1005, 0.2065, 0.6964], ["O", "4g", 0.1399, 0.4503, 0.3538], ["O", "4g", 0.1842, 0.2542, 0.5424], ["O", "4g", 0.2501, 0.0735, 0.171], ["O", "4g", 0.289, 0.1272, 0.4159], ["O", "4g", 0.3626, 0.4442, 0.2868], ["O", "4g", 0.3838, 0.4403, 0.5419], ["O", "4g", 0.3999, 0.2125, 0.8929]]}}, "values": {"volume_Å3_per_atom": 14.97, "density_g_per_cm3": 6.28, "formation_energy_eV_per_atom": -2.127, "band_gap_eV": 3.22, "least_direct_gap_eV": 3.25, "magnetic_order": "none"}, "measured": ["Measured at an unlisted temperature: a = 11.230 Å, b = 7.080 Å, c = 12.951 Å and β = 119.57° (Boucher and Peacor, Zeitschrift für Kristallographie 126, 98, 1968; COD 9008141). The relaxed volume is 0.3% larger. In the measured cell, the relaxed fractional coordinates put every atom within 0.15 Å of its measured place."], "notes_on_the_results": {"notes": ["Relaxed PbSiO₃: space group P2/c, 60 atoms in the primitive cell, 14.97 Å³ per atom, 6.28 g/cm³", "Neighbours: Pb1 has 6 O at 2.31 to 2.90 Å. Pb2 has 5 O at 2.35 to 2.85 Å [1 more O at 3.21 Å]. Pb3 has 5 O (4 at 2.31 to 2.48 and 1 at 2.97 Å) [1 more O at 3.21 Å]. Si1, Si2 and Si3 have 4 O at 1.61 to 1.67 Å [SiO₄ tetrahedron, angles 102 to 118°]. O1 has 2 Si at 1.65 Å (180° apart). O2 and O9 have 2 Si at 1.66 to 1.67 Å (126 to 127° apart). O3 and O4 have 1 Si at 1.64 Å and 3 Pb at 2.34 to 2.85 Å. O5 has 2 Si at 1.66 and 1.67 Å (145° apart) and 1 Pb at 2.90 Å. O6 has 1 Si at 1.61 Å and 2 Pb at 2.33 and 2.84 Å. O7 and O8 have 1 Si at 1.62 Å and 2 Pb at 2.31 to 2.48 Å. O10 has 1 Si at 1.63 Å and 3 Pb (1 at 2.37, 1 at 2.47 and 1 at 2.97 Å). The shortest Si–Si distance is 2.96 Å, Pb–Si 3.44 Å and Pb–Pb 3.45 Å.", "Formation energy: −2.127 eV per atom, from fcc Pb (space group Fm-3m), Si (space group Fd-3m) and O₂ molecules.", "Magnetism: no moments survive from a start with parallel spins.", "Band gap (revPBE+D3): 3.22 eV, indirect, from a point near k = (0.02, 0.5, −0.39) to the zone-boundary point k = (0.5, 0.5, 0). At their nearest, the two edges' k-points lie 0.30 Å⁻¹ apart. The least direct gap is 3.25 eV, at the zone-boundary point k = (0.5, 0.5, 0). Spin–orbit coupling, which is left out, may narrow this gap. In our tests on 186 insulators with lead, pooled over methods from PBE and r²SCAN to hybrids and G₀W₀, it took 0.3 eV off the gap in the median, and up to 1.4. Here k is in the reciprocal axes of the conventional cell."]}, "run_times": {"this_calculation": ["The learned potential PET-MAD, first guess at the structure, which DFT may not use (60 atoms): 14 s on 4 vCPUs (Intel Xeon).", "revPBE+D3 single point, 2 runs (60 atoms): 17 s (12 k-points, spin-polarised) and 46 s (48 k-points) on 16 vCPUs.", "revPBE+D3 relaxation (60 atoms, 12 k-points, 7 steps): 33 s on 16 vCPUs (Intel Xeon).", "revPBE+D3 single point with band energies, 3 runs (60 atoms, 12 k-points): from 28 s (bands at 33 k-points) to 63 s (bands at 51 k-points) on 16 vCPUs (Intel Xeon), summing to 2.4 min.", "s-dftd3, D3 dispersion energies at several volumes (60 atoms): 1 s on 4 vCPUs (AMD EPYC).", "Together these used 64 vCPU-minutes."]}}